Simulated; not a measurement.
{"series": "A radical breaks one of a surface atom's bonds (the etchant: H; the surface: amorphous SiO₂ with 4.1 F per nm²; the site: 1; the bond: to *O (a back bond); the atom's end groups: F₃; the atom's bonds to the solid: 1; the earlier steps: 2 × HF)", "what_changes": "the atom that the radical attacks", "about": "These values are gathered from the members' own records, and the series may have further members that aren't given here. A pair of members is compared in the methods that have both. The methods disagree on it if two put it in opposite orders, each by more than any stated margin, and it's otherwise too close to tell if one is within that margin. Signs are counted likewise. A percentage is null where the mean size is within the margin. Agreement between methods doesn't show that they're right.", "quantities": [{"quantity": "the adsorption energy, in eV", "methods_and_checks": [{"for": ["its neighbour"], "about": "Plane-wave PAW DFT on slabs in the DFT code, with no zero-point terms. A learned potential proposed the structures, r²SCAN+rVV10 converged them, and any other method is a single point on those. For five abstractions of H from silanes and germane by H or Br atoms in the gas, whose measured activation energies are 0.03 to 0.22 eV, r²SCAN+rVV10 and HSE06-D3(BJ) gave no barrier, and CCSD(T) on r²SCAN+rVV10's paths was 67% too low, so all missed our mark. The highest step of one atom's removal didn't predict the measured activation energies of eight whole etches of Si and SiO₂, and missed our mark. Three of those, all by halogens or their atoms, had a stage for which no path to a stable product was found, and the other five were off by 0.8 eV on average (about 80%). RPBE has no dispersion term, so can put a state that dispersion binds, as it does a large adsorbed molecule, far too high. The methods' agreement is therefore also counted without it."}, {"for": ["the reacting one"], "about": "Plane-wave PAW DFT on slabs in the DFT code, with no zero-point terms. A learned potential proposed the structures, r²SCAN+rVV10 converged them, and any other method is a single point on those. For five abstractions of H from silanes and germane by H or Br atoms in the gas, whose measured activation energies are 0.03 to 0.22 eV, r²SCAN+rVV10 and HSE06-D3(BJ) gave no barrier, and CCSD(T) on r²SCAN+rVV10's paths was 67% too low, so all missed our mark. The highest step of one atom's removal didn't predict the measured activation energies of eight whole etches of Si and SiO₂, and missed our mark. Three of those, all by halogens or their atoms, had a stage for which no path to a stable product was found, and the other five were off by 0.8 eV on average (about 80%). RPBE has no dispersion term, so can put a state that dispersion binds, as it does a large adsorbed molecule, far too high. The methods' agreement is therefore also counted without it. A value “on a cluster” is a hybrid's on the slab, corrected to the named method on a cluster that is cut from it, and so isn't independent of that hybrid's."}], "members": [{"member": "its neighbour", "note": "Its own record lists a doubt.", "r²SCAN+rVV10": -0.09, "HSE06-D3(BJ)": -0.05, "rev-vdW-DF2": -0.09, "RPBE": 0.07, "ωB97M-V": 0.02}, {"member": "the reacting one", "note": "Its own record lists a doubt.", "r²SCAN+rVV10": -0.09, "CCSD(T) on a cluster": 0.01, "HSE06-D3(BJ)": -0.04, "rev-vdW-DF2": -0.08, "RPBE": 0.11, "ωB97M-V": 0.02}], "agreement": {"margin": 0.03, "all methods but RPBE and CCSD(T) on a cluster": {"on_each_member's_sign": {"agree": 0, "disagree": 0, "too_close_to_tell": 2}, "on_each_pair's_order": {"agree": 0, "disagree": 0, "too_close_to_tell": 1}}, "all methods": {"on_each_member's_sign": {"agree": 0, "disagree": 2}, "on_each_pair's_order": {"agree": 0, "disagree": 0, "too_close_to_tell": 1}}, "HSE06-D3(BJ) against r²SCAN+rVV10": {"on_each_member's_sign": {"agree": 2, "disagree": 0}, "on_each_pair's_order": {"agree": 0, "disagree": 0, "too_close_to_tell": 1}, "mean_difference": 0.045, "mean_absolute_difference_as_percent_of_the_mean_size": 50.0, "mean_absolute_difference_in_changes_between_members_as_percent_of_their_mean_size": null}, "rev-vdW-DF2 against r²SCAN+rVV10": {"on_each_member's_sign": {"agree": 2, "disagree": 0}, "on_each_pair's_order": {"agree": 0, "disagree": 0, "too_close_to_tell": 1}, "mean_difference": 0.005, "mean_absolute_difference_as_percent_of_the_mean_size": 5.6, "mean_absolute_difference_in_changes_between_members_as_percent_of_their_mean_size": null}, "ωB97M-V against r²SCAN+rVV10": {"on_each_member's_sign": {"agree": 0, "disagree": 0, "too_close_to_tell": 2}, "on_each_pair's_order": {"agree": 0, "disagree": 0, "too_close_to_tell": 1}, "mean_difference": 0.11, "mean_absolute_difference_as_percent_of_the_mean_size": 122.2, "mean_absolute_difference_in_changes_between_members_as_percent_of_their_mean_size": null}, "RPBE against r²SCAN+rVV10": {"on_each_member's_sign": {"agree": 0, "disagree": 2}, "on_each_pair's_order": {"agree": 0, "disagree": 0, "too_close_to_tell": 1}, "mean_difference": 0.18, "mean_absolute_difference_as_percent_of_the_mean_size": 200.0, "mean_absolute_difference_in_changes_between_members_as_percent_of_their_mean_size": null}}}, {"quantity": "the reaction energy, in eV", "methods_and_checks": [{"for": ["its neighbour"], "about": "Plane-wave PAW DFT on slabs in the DFT code, with no zero-point terms. A learned potential proposed the structures, r²SCAN+rVV10 converged them, and any other method is a single point on those. For five abstractions of H from silanes and germane by H or Br atoms in the gas, whose measured activation energies are 0.03 to 0.22 eV, r²SCAN+rVV10 and HSE06-D3(BJ) gave no barrier, and CCSD(T) on r²SCAN+rVV10's paths was 67% too low, so all missed our mark. The highest step of one atom's removal didn't predict the measured activation energies of eight whole etches of Si and SiO₂, and missed our mark. Three of those, all by halogens or their atoms, had a stage for which no path to a stable product was found, and the other five were off by 0.8 eV on average (about 80%). RPBE has no dispersion term, so can put a state that dispersion binds, as it does a large adsorbed molecule, far too high. The methods' agreement is therefore also counted without it."}, {"for": ["the reacting one"], "about": "Plane-wave PAW DFT on slabs in the DFT code, with no zero-point terms. A learned potential proposed the structures, r²SCAN+rVV10 converged them, and any other method is a single point on those. For five abstractions of H from silanes and germane by H or Br atoms in the gas, whose measured activation energies are 0.03 to 0.22 eV, r²SCAN+rVV10 and HSE06-D3(BJ) gave no barrier, and CCSD(T) on r²SCAN+rVV10's paths was 67% too low, so all missed our mark. The highest step of one atom's removal didn't predict the measured activation energies of eight whole etches of Si and SiO₂, and missed our mark. Three of those, all by halogens or their atoms, had a stage for which no path to a stable product was found, and the other five were off by 0.8 eV on average (about 80%). RPBE has no dispersion term, so can put a state that dispersion binds, as it does a large adsorbed molecule, far too high. The methods' agreement is therefore also counted without it. A value “on a cluster” is a hybrid's on the slab, corrected to the named method on a cluster that is cut from it, and so isn't independent of that hybrid's."}], "members": [{"member": "its neighbour", "note": "Its own record lists a doubt.", "r²SCAN+rVV10": 0.98, "HSE06-D3(BJ)": 0.98, "rev-vdW-DF2": 0.6, "RPBE": -0.01, "ωB97M-V": 1.1}, {"member": "the reacting one", "note": "Its own record lists a doubt.", "r²SCAN+rVV10": 2.22, "CCSD(T) on a cluster": 2.37, "HSE06-D3(BJ)": 2.26, "rev-vdW-DF2": 1.93, "RPBE": 1.18, "ωB97M-V": 2.27}], "agreement": {"margin": 0.03, "all methods but RPBE and CCSD(T) on a cluster": {"on_each_member's_sign": {"agree": 2, "disagree": 0}, "on_each_pair's_order": {"agree": 1, "disagree": 0}}, "all methods": {"on_each_member's_sign": {"agree": 1, "disagree": 0, "too_close_to_tell": 1}, "on_each_pair's_order": {"agree": 1, "disagree": 0}}, "HSE06-D3(BJ) against r²SCAN+rVV10": {"on_each_member's_sign": {"agree": 2, "disagree": 0}, "on_each_pair's_order": {"agree": 1, "disagree": 0}, "mean_difference": 0.02, "mean_absolute_difference_as_percent_of_the_mean_size": 1.2, "mean_absolute_difference_in_changes_between_members_as_percent_of_their_mean_size": 3.2}, "rev-vdW-DF2 against r²SCAN+rVV10": {"on_each_member's_sign": {"agree": 2, "disagree": 0}, "on_each_pair's_order": {"agree": 1, "disagree": 0}, "mean_difference": -0.335, "mean_absolute_difference_as_percent_of_the_mean_size": 20.9, "mean_absolute_difference_in_changes_between_members_as_percent_of_their_mean_size": 7.3}, "ωB97M-V against r²SCAN+rVV10": {"on_each_member's_sign": {"agree": 2, "disagree": 0}, "on_each_pair's_order": {"agree": 1, "disagree": 0}, "mean_difference": 0.085, "mean_absolute_difference_as_percent_of_the_mean_size": 5.3, "mean_absolute_difference_in_changes_between_members_as_percent_of_their_mean_size": 5.6}, "RPBE against r²SCAN+rVV10": {"on_each_member's_sign": {"agree": 1, "disagree": 0, "too_close_to_tell": 1}, "on_each_pair's_order": {"agree": 1, "disagree": 0}, "mean_difference": -1.02, "mean_absolute_difference_as_percent_of_the_mean_size": 63.4, "mean_absolute_difference_in_changes_between_members_as_percent_of_their_mean_size": 4.0}}}]}